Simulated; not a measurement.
{"formula": "KCuSe3", "space_group": "C2/c", "property": "relaxed structure and formation energy", "method": {"name": "r²SCAN+rVV10", "program": "dft"}, "notes": ["DFT took every step of the relaxation. No distortion of lower symmetry was looked for, except any that an order of spins or orbitals brings, so the crystal may be unstable against one.", "The hull is built from a list of measured and predicted phases of these elements, in the same method. Most of those were relaxed by a learned potential and then loosely by DFT, which in a few left the potential's cell as it was.", "In our tests the cohesive energies of 22 transition metals missed by 0.4 eV per atom on average, and a compound carries its elements' errors in proportion.", "The states at the Fermi level are averaged over about 0.1 eV.", "A label such as Se1 counts that element's sites, in the structure's order.", "The formation energy is relative to bcc K, fcc Cu and trigonal Se."], "structure": {"cell": {"a": 6.857, "b": 9.831, "c": 7.299, "beta": 102.49}, "sites": [["K", "4e", 0, 0.2086, 0.25], ["Cu", "4e", 0, 0.5618, 0.25], ["Se", "4e", 0, 0.8194, 0.25], ["Se", "8f", 0.216, 0.4576, 0.0619]], "relaxed_in": "r²SCAN+rVV10", "before_relaxation": {"source": "a calculated one from the Alexandria database", "space_group": "P-1", "cell": {"a": 6.101, "b": 6.386, "c": 7.347, "alpha": 100.2, "beta": 101.56, "gamma": 104.79}, "sites": [["K", "2i", 0.1943, 0.2798, 0.2531], ["Cu", "2i", 0.4126, 0.0559, 0.7439], ["Se", "2i", 0.157, 0.3125, 0.7493], ["Se", "2i", 0.2615, 0.8243, 0.42], ["Se", "2i", 0.3619, 0.7683, 0.9291]]}}, "values": {"formation_energy_eV_per_atom": -0.523, "energy_above_hull_meV_per_atom": 46, "cohesive_energy_eV_per_atom": 3.16, "band_gap_eV": 0.0, "states_at_fermi_level_per_eV_per_atom": 0.2, "unenhanced_sommerfeld_coefficient_mJ_per_K2_per_mol_of_atoms": 0.48, "density_g_per_cm3": 4.69, "volume_Å3_per_atom": 24.02, "magnetic_order": "none", "dimensions_of_bonding": 3, "is_polar": false, "nearest_neighbours_Å": {"Cu–Se": 2.44, "Se–Se": 2.52, "K–Se": 3.26}, "neighbours": {"K": "10 Se at 3.26 to 3.68 Å and 1 Cu at 3.47 Å [1 more Se at 3.83 Å]", "Cu": "5 Se (2 at 2.44, 2 at 2.45 and 1 at 2.53 Å)", "Se1": "2 Se at 2.52 Å, 1 Cu at 2.53 Å and 4 K (2 at 3.60 and 2 at 3.66 Å)", "Se2": "2 Cu at 2.44 and 2.45 Å, 1 Se at 2.52 Å and 3 K (1 at 3.26, 1 at 3.31 and 1 at 3.68 Å)"}, "shortest_distances_of_other_pairs_Å": {"Cu–Cu": 3.85}, "lowest_mixture_of_other_formulas": [{"formula": "K3CuSe13", "space_group": "P2/c", "share_of_atoms": 0.444, "formation_energy_eV_per_atom": -0.461, "structure_is_by_analogy": true}, {"formula": "KCu2Se2", "space_group": "I4/mmm", "share_of_atoms": 0.435, "formation_energy_eV_per_atom": -0.643, "structure_is_from": "the Materials Project"}, {"formula": "K2Se5", "space_group": "C2/m", "share_of_atoms": 0.122, "formation_energy_eV_per_atom": -0.697, "structure_is_from": "Alexandria"}], "energy_above_that_mixture_meV_per_atom": 46}, "notes_on_the_results": {"notes": ["The crystal's relaxation began in space group P-1 with 10 atoms in the primitive cell, and ended within 0.03 Å of the higher symmetry of space group C2/c.", "Through its 5 Se, Cu shares edges with 2 Cu. That count leaves out K.", "Another structure of this formula, one from Alexandria in space group P-1, lies 1 meV per atom above the crystal, which counts as a tie, and its volume is about 3% larger.", "No lower state came from starting with parallel or opposed spins.", "Its electrons could fill whole bands, but these overlap the next by at least 0.83 eV."], "on_the_method": {"known_error": "On compounds with a large volume per atom in our tests, it missed measured formation enthalpies by 0.06 eV per atom and volumes by 1.7% on average. Its competing phases and elements may have used any of our builds. Put on one zero, their energies agreed within 0.13 meV per atom in nine of ten, but about one magnetic run in fifty ended in another state."}}, "run_times": {"relaxation_and_ground_state": ["The learned potential PET-MAD, first guess at the structure, which DFT may not use (10 atoms): 10 s on 4 vCPUs (Intel Xeon).", "r²SCAN+rVV10 single point, 10 runs (10 atoms): from 15 s (144 k-points, light settings) to 43 s (144 k-points, spin-polarised, light settings) on 4 vCPUs, summing to 4.5 min.", "r²SCAN+rVV10 single point, 11 runs (light settings): from 14 s (10 atoms, 144 k-points, spin-polarised) to 53 s (20 atoms, 72 k-points, spin-polarised) on 16 vCPUs, summing to 4.5 min.", "r²SCAN+rVV10 single point, 4 runs: from 3 s to 4 s (both of those: 20 atoms, 72 k-points, spin-polarised, light settings) on one H100 GPU, summing to 14 s.", "r²SCAN+rVV10 relaxation, 3 runs (10 atoms): from 44 s (60 k-points, 7 steps) to 4.7 min (180 k-points, 13 steps) on 4 vCPUs (Intel Xeon), summing to 7.5 min.", "r²SCAN+rVV10 relaxation, 3 runs (10 atoms): from 51 s (180 k-points, 7 steps) to 2.1 min (420 k-points, 9 steps) on 16 vCPUs (Intel Xeon), summing to 3.9 min.", "r²SCAN+rVV10 single point with band energies (10 atoms, 216 k-points, bands at 533 k-points): 29 s on 16 vCPUs (Intel Xeon).", "Together these used 3.2 vCPU-hours and 14 s of an H100."]}}